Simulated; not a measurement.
{"formula": "MgAu4ZnAl2", "space_group": "R-3m", "property": "Mössbauer parameters", "of": {"nucleus": "197Au"}, "method": {"name": "r²SCAN", "program": "dft", "known_error": "Those of linear gold(I) were 11 to 38% too small, and those of square-planar gold(III) up to 1.9 mm/s off, most of all where the measured one is near zero."}, "notes": ["Spin–orbit coupling is left out, which can move the gradients at and beside Au. In our tests it moved some heavy elements' by next to nothing, and Bi's in Bi₂Se₃ by over half.", "The line was fitted to shifts from −1.47 to +2.45 mm/s, so one outside that range may be further off."], "caution": "Some of these results are doubtful; see the notes after them.", "values": {"sites": {"Au1": {"isomer_shift_mm_per_s": null, "quadrupole_splitting_mm_per_s": 0.04}, "Au2": {"isomer_shift_mm_per_s": null, "quadrupole_splitting_mm_per_s": 0.02}}}, "structure": {"cell": {"a": 4.51, "c": 22.135}, "sites": [["Mg", "3a", 0, 0, 0], ["Au", "6c", 0, 0, 0.1268], ["Au", "6c", 0, 0, 0.3778], ["Zn", "3b", 0, 0, 0.5], ["Al", "6c", 0, 0, 0.2513]], "relaxed_in": "r²SCAN", "starting_structure": "a calculated one from the Alexandria database"}, "ground_state": {"method": "r²SCAN", "program": "dft", "energy_above_hull_meV_per_atom": 60, "magnetic_order": "none"}, "notes_on_the_results": {"notes": ["The parameters are for atoms at rest. Velocities are for the γ ray of 77.3 keV. The splitting has the sign of eQVzz, for the ground level's tabulated quadrupole moment Q of +547 mb (Stone, IAEA, INDC(NDS)-0833, 2021). A site's number counts its element's sites in the structure's order.", "At Au1 the isomer shift comes out as +2.52 mm/s.", "At Au1, a coarser mesh of k-points changes the quadrupole splitting by 0.02 mm/s.", "So its gradient, in 10²¹ V/m², isn't given as a value: Vzz = +0.38 along c (along its bonds to Al and Mg) and η = 0.", "At Au2 the isomer shift comes out as +3.74 mm/s.", "At Au2, a coarser mesh of k-points changes the quadrupole splitting by 0.01 mm/s.", "So its gradient, in 10²¹ V/m², isn't given as a value: Vzz = +0.179 along c (along its bonds to Al and Zn) and η = 0.", "By Löwdin's projections in the DFT code, Au1's d orbitals hold 9.70 electrons, and dxy + dx²−y² − (dxz + dyz)/2 − dz² is 0.00, with z along the axis of Vzz; Au2's d orbitals hold 9.70 electrons, and dxy + dx²−y² − (dxz + dyz)/2 − dz² is 0.00, with z along the axis of Vzz. These counts move charge from anions to cations, so they compare only between sites with like neighbours, and to about 0.03 electron. A positive imbalance makes Vzz more positive, but uneven p orbitals, which aren't counted, often outweigh it.", "The isomer shift is against a source in Pt, from the density at the nucleus by a straight line that is fitted to the measured shifts of 12 sites. It misses those by nearly a fifth of their range, so the shift isn't given as a value."]}, "run_times": {"this_property": ["r²SCAN single point with electric field gradients (8 atoms, 2,916 k-points): 55 s on 4 vCPUs (Intel Xeon).", "r²SCAN single point with electric field gradients on a coarser k-mesh as a check (8 atoms, 1,372 k-points): 17 s on 4 vCPUs (Intel Xeon).", "r²SCAN single point (8 atoms, 864 k-points): 17 s on 4 vCPUs (AMD EPYC).", "Together these used 5.9 vCPU-minutes."]}}